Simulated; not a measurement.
{"series": "Core levels after adsorption of compounds of Ru on bare AlN(10-10)", "what_changes": "the ligands", "about": "These values are gathered from the members' own records, and the series may have further members that aren't given here. A pair of members is compared in the methods that have both. The methods disagree on it if two put it in opposite orders, each by more than any stated margin, and it's otherwise too close to tell if one is within that margin. Signs are counted likewise. A percentage is null where the mean size is within the margin. Agreement between methods doesn't show that they're right.", "quantities": [{"quantity": "Ru 3d5/2 binding energy from the clean face's vacuum level, in eV", "methods_and_checks": ["Plane-wave PAW DFT in VASP 6.6.1, as the difference of total energies with and without a core hole, corrected on a surface for the hole's periodic images. Each functional takes the same structure, which r²SCAN+rVV10 in our DFT code relaxed, mostly from a learned potential's proposal. Each element's binding energies are tied to one measured line, so the functionals' agreement on their size shows little, and it's their changes between members that test them. The runs have a frozen core, and on our test molecules r²SCAN's 2p shifts of Al, Si, P and S were on average 6 to 7% larger than all-electron PySCF's, by up to 0.6 eV, and some metals' were off by as large a share or more. A small shift whose initial- and final-state parts nearly cancel can be off by a larger one. A member with unlike atoms of an element gives the sort that its note names. Unless the quantity names an element, that atom can be of another element from one member to the next, as the one that binds comes first. Outside metals each face has its own zero, its vacuum level, so a change of binding energy between faces includes that of their potentials, and spectra wouldn't show it as it stands. Members can differ in their site and coverage, and their own records have the known errors."], "members": [{"member": "RuCp2", "note": "3d5/2 of Ru in RuCp2, bonded to 5 C, and to 2 N and 2 Al of the surface; its own record has a doubt; its sort is unchecked against measurements", "r²SCAN": 286.14, "HSE06": 286.3, "PBEsol": 285.96}, {"member": "Ru(EtCp)2", "note": "3d5/2 of Ru in Ru(EtCp)2, bonded to 9 C, and to Al of the surface; its own record has a doubt; its sort is unchecked against measurements", "r²SCAN": 285.03, "HSE06": 284.95, "PBEsol": 284.96}], "agreement": {"margin": 0.1, "all methods": {"on_each_member's_sign": {"agree": 2, "disagree": 0}, "on_each_pair's_order": {"agree": 1, "disagree": 0}}, "HSE06 against r²SCAN": {"on_each_member's_sign": {"agree": 2, "disagree": 0}, "on_each_pair's_order": {"agree": 1, "disagree": 0}, "mean_difference": 0.04, "mean_absolute_difference_as_percent_of_the_mean_size": 0.0, "mean_absolute_difference_in_changes_between_members_as_percent_of_their_mean_size": 21.6}, "PBEsol against r²SCAN": {"on_each_member's_sign": {"agree": 2, "disagree": 0}, "on_each_pair's_order": {"agree": 1, "disagree": 0}, "mean_difference": -0.125, "mean_absolute_difference_as_percent_of_the_mean_size": 0.0, "mean_absolute_difference_in_changes_between_members_as_percent_of_their_mean_size": 9.9}}}, {"quantity": "shift of the named atom's line from the free molecule's, in eV", "methods_and_checks": ["Plane-wave PAW DFT in VASP 6.6.1, as the difference of total energies with and without a core hole, corrected on a surface for the hole's periodic images. Each functional takes the same structure, which r²SCAN+rVV10 in our DFT code relaxed, mostly from a learned potential's proposal. Each element's binding energies are tied to one measured line, so the functionals' agreement on their size shows little, and it's their changes between members that test them. The runs have a frozen core, and on our test molecules r²SCAN's 2p shifts of Al, Si, P and S were on average 6 to 7% larger than all-electron PySCF's, by up to 0.6 eV, and some metals' were off by as large a share or more. A small shift whose initial- and final-state parts nearly cancel can be off by a larger one. A member with unlike atoms of an element gives the sort that its note names. Unless the quantity names an element, that atom can be of another element from one member to the next, as the one that binds comes first. Outside metals each face has its own zero, its vacuum level, so a change of binding energy between faces includes that of their potentials, and spectra wouldn't show it as it stands. Members can differ in their site and coverage, and their own records have the known errors."], "members": [{"member": "RuCp2", "note": "3d5/2 of Ru in RuCp2, bonded to 5 C, and to 2 N and 2 Al of the surface; counted from free RuCp2's Ru bonded to 10 C; its own record has a doubt; its sort is unchecked against measurements", "r²SCAN": 0.37, "HSE06": 0.53, "PBEsol": 0.25}, {"member": "Ru(EtCp)2", "note": "3d5/2 of Ru in Ru(EtCp)2, bonded to 9 C, and to Al of the surface; counted from free Ru(EtCp)2's Ru bonded to 10 C; its own record has a doubt; its sort is unchecked against measurements", "r²SCAN": -0.45, "HSE06": -0.54, "PBEsol": -0.47}], "agreement": {"margin": 0.1, "all methods": {"on_each_member's_sign": {"agree": 2, "disagree": 0}, "on_each_pair's_order": {"agree": 1, "disagree": 0}}, "HSE06 against r²SCAN": {"on_each_member's_sign": {"agree": 2, "disagree": 0}, "on_each_pair's_order": {"agree": 1, "disagree": 0}, "mean_difference": 0.035, "mean_absolute_difference_as_percent_of_the_mean_size": 30.5, "mean_absolute_difference_in_changes_between_members_as_percent_of_their_mean_size": 30.5}, "PBEsol against r²SCAN": {"on_each_member's_sign": {"agree": 2, "disagree": 0}, "on_each_pair's_order": {"agree": 1, "disagree": 0}, "mean_difference": -0.07, "mean_absolute_difference_as_percent_of_the_mean_size": 17.1, "mean_absolute_difference_in_changes_between_members_as_percent_of_their_mean_size": 12.2}}}, {"quantity": "C 1s binding energy from the clean face's vacuum level, in eV", "methods_and_checks": ["Plane-wave PAW DFT in VASP 6.6.1, as the difference of total energies with and without a core hole, corrected on a surface for the hole's periodic images. Each functional takes the same structure, which r²SCAN+rVV10 in our DFT code relaxed, mostly from a learned potential's proposal. Each element's binding energies are tied to one measured line, so the functionals' agreement on their size shows little, and it's their changes between members that test them. The runs have a frozen core, and on our test molecules r²SCAN's 2p shifts of Al, Si, P and S were on average 6 to 7% larger than all-electron PySCF's, by up to 0.6 eV, and some metals' were off by as large a share or more. A small shift whose initial- and final-state parts nearly cancel can be off by a larger one. A member with unlike atoms of an element gives the sort that its note names. Unless the quantity names an element, that atom can be of another element from one member to the next, as the one that binds comes first. Outside metals each face has its own zero, its vacuum level, so a change of binding energy between faces includes that of their potentials, and spectra wouldn't show it as it stands. Members can differ in their site and coverage, and their own records have the known errors."], "members": [{"member": "RuCp2", "note": "1s of C in RuCp2, bonded to H and 2 C, and to Al of the surface; its own record has a doubt; its sort is unchecked against measurements", "r²SCAN": 289.46, "HSE06": 289.47, "PBEsol": 289.53}, {"member": "Ru(EtCp)2", "note": "1s of C in Ru(EtCp)2, bonded to H and 2 C, and to N of the surface; its own record has a doubt; its sort is unchecked against measurements", "r²SCAN": 290.73, "HSE06": 290.82, "PBEsol": 290.79}], "agreement": {"margin": 0.1, "all methods": {"on_each_member's_sign": {"agree": 2, "disagree": 0}, "on_each_pair's_order": {"agree": 1, "disagree": 0}}, "HSE06 against r²SCAN": {"on_each_member's_sign": {"agree": 2, "disagree": 0}, "on_each_pair's_order": {"agree": 1, "disagree": 0}, "mean_difference": 0.05, "mean_absolute_difference_as_percent_of_the_mean_size": 0.0, "mean_absolute_difference_in_changes_between_members_as_percent_of_their_mean_size": 6.3}, "PBEsol against r²SCAN": {"on_each_member's_sign": {"agree": 2, "disagree": 0}, "on_each_pair's_order": {"agree": 1, "disagree": 0}, "mean_difference": 0.065, "mean_absolute_difference_as_percent_of_the_mean_size": 0.0, "mean_absolute_difference_in_changes_between_members_as_percent_of_their_mean_size": 0.8}}}, {"quantity": "shift from the substrate's own line, of a surface atom that the species has changed, in eV", "methods_and_checks": ["Plane-wave PAW DFT in VASP 6.6.1, as the difference of total energies with and without a core hole, corrected on a surface for the hole's periodic images. Each functional takes the same structure, which r²SCAN+rVV10 in our DFT code relaxed, mostly from a learned potential's proposal. Each element's binding energies are tied to one measured line, so the functionals' agreement on their size shows little, and it's their changes between members that test them. The runs have a frozen core, and on our test molecules r²SCAN's 2p shifts of Al, Si, P and S were on average 6 to 7% larger than all-electron PySCF's, by up to 0.6 eV, and some metals' were off by as large a share or more. A small shift whose initial- and final-state parts nearly cancel can be off by a larger one. A member with unlike atoms of an element gives the sort that its note names. Unless the quantity names an element, that atom can be of another element from one member to the next, as the one that binds comes first. Outside metals each face has its own zero, its vacuum level, so a change of binding energy between faces includes that of their potentials, and spectra wouldn't show it as it stands. Members can differ in their site and coverage, and their own records have the known errors."], "members": [{"member": "RuCp2", "note": "2p3/2 of surface Al bonded to 3 N, and to C of the species; its own record has a doubt; its sort is unchecked against measurements", "r²SCAN": 0.39, "HSE06": 0.44, "PBEsol": 0.38}, {"member": "Ru(EtCp)2", "note": "2p3/2 of surface Al bonded to 3 N, and to Ru of the species; its own record has a doubt; its sort is unchecked against measurements", "r²SCAN": 0.17, "HSE06": 0.22, "PBEsol": 0.22}], "agreement": {"margin": 0.1, "all methods": {"on_each_member's_sign": {"agree": 2, "disagree": 0}, "on_each_pair's_order": {"agree": 1, "disagree": 0}}, "HSE06 against r²SCAN": {"on_each_member's_sign": {"agree": 2, "disagree": 0}, "on_each_pair's_order": {"agree": 1, "disagree": 0}, "mean_difference": 0.05, "mean_absolute_difference_as_percent_of_the_mean_size": 17.9, "mean_absolute_difference_in_changes_between_members_as_percent_of_their_mean_size": 0.0}, "PBEsol against r²SCAN": {"on_each_member's_sign": {"agree": 2, "disagree": 0}, "on_each_pair's_order": {"agree": 1, "disagree": 0}, "mean_difference": 0.02, "mean_absolute_difference_as_percent_of_the_mean_size": 10.7, "mean_absolute_difference_in_changes_between_members_as_percent_of_their_mean_size": 27.3}}}]}